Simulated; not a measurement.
{"formula": "Hf4CuSnC2", "space_group": "P-6m2", "property": "Mössbauer parameters", "of": {"nucleus": "119Sn"}, "method": {"name": "r²SCAN", "program": "dft", "known_error": "In our tests its isomer shifts missed 27 measured ones by 0.12 mm/s on average, and its splittings were typically a quarter off, and too large for tin(II)."}, "notes": ["The parameters are for atoms at rest. Velocities are for the γ ray of 23.87 keV. The splitting has the sign of eQVzz, for the excited level's tabulated quadrupole moment Q of −132 mb (Stone, IAEA, INDC(NDS)-0833, 2021).", "The isomer shift is against CaSnO₃ or SnO₂, from the density at the nucleus by a straight line that is fitted to the measured shifts of 27 sites. How well it ranks similar crystals hasn't been tested.", "Spin–orbit coupling is left out, which can move the gradients at and beside Hf and Sn. In our tests it moved some heavy elements' by next to nothing, and Bi's in Bi₂Se₃ by over half."], "structure": {"cell": {"a": 3.295, "c": 13.909}, "sites": [["Hf", "2g", 0, 0, 0.3276], ["Hf", "2h", "1/3", "2/3", 0.1465], ["Cu", "1a", 0, 0, 0], ["Sn", "1d", "1/3", "2/3", 0.5], ["C", "2i", "2/3", "1/3", 0.2401]], "relaxed_in": "r²SCAN", "starting_structure": "a calculated one from the Open Quantum Materials Database"}, "values": {"sites": {"Sn": {"isomer_shift_mm_per_s": 2.0, "quadrupole_splitting_mm_per_s": 2.34, "Vzz_1e21_V_per_m2": -28.2, "asymmetry": 0, "Vzz_axis": "along c"}}}, "ground_state": {"method": "r²SCAN", "program": "dft", "energy_above_hull_meV_per_atom": 100, "magnetic_order": "none"}, "notes_on_the_results": {"notes": ["By Löwdin's projections, Sn's valence shell holds 1.39 s and 2.85 p electrons, of which the p orbital along the axis of Vzz holds 1.20 electrons, and the two across it 0.82 each on average. These counts move charge from anions to cations, so they compare only between sites with like neighbours, and to about 0.03 electron. In our tests such counts followed large changes of a gradient, but not always those of about 10%. In a few test crystals an s electron was worth about +3.6 mm/s of shift, and a p electron −0.4."]}, "run_times": {"this_property": ["r²SCAN single point with electric field gradients (8 atoms, 3,750 k-points): 30 s on 16 vCPUs (Intel Xeon).", "r²SCAN single point with electric field gradients (8 atoms, 1,805 k-points): 86 s on 4 vCPUs (Intel Xeon).", "r²SCAN single point (8 atoms, 900 k-points): 80 s on 4 vCPUs (Intel Xeon).", "Together these used 19 vCPU-minutes."]}}